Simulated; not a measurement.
{"formula": "YNbO4", "space_group": "I4_1/a", "property": "point defect", "of": {"defect": "Mg on Y's site"}, "method": {"name": "DD-RSH-CAM supercell at one k-point, with the atoms held where r²SCAN left them after a search in PBEsol, and corrected for its size", "program": "VASP 6.6.1, with our DFT code for the band gap and the permittivities, and pydefect 0.10.1 for the correction", "known_error": "Four deep acceptors' levels were 0.4 to 1.2 eV deeper than measured."}, "notes": ["Charges from +3 to −1 were calculated, in a supercell of 60 atoms whose images lie 9.9 Å apart. There, at one mean-value k-point, away from Γ, VASP relaxed 13 defect structures with PBEsol, and then, with r²SCAN, the best at each charge that the defect held. A relaxation stops, often at its first step in the second functional, once it is predicted to gain under 4 meV more in the first or 8 meV in the second, and that gain is counted. One that runs out of steps may have up to 50 meV left. The size correction (after Kumagai and Oba) uses a static permittivity of 14 to 21 by axis.", "VASP then ran DD-RSH-CAM on four of the defect's structures and on the perfect cell, with the atoms held. Those are the states that were stable in r²SCAN or might become so, and the hybrid hasn't tested any other charge. The valence-band top is the perfect cell's highest level, moved by r²SCAN's step from its k-point to the true top, and the gap of 6.6 eV is DD-RSH-CAM's by our DFT code. DD-RSH-CAM's share of exact exchange falls from 100% at short range to 23% at long range, which is the inverse of the crystal's electronic permittivity, and is half way between at 0.3 Å. Where a band edge is made of d levels whose shell isn't full, DD-RSH-CAM's gap can be far too wide: by 1 to 3 eV in the monoxides from MnO to NiO (Liu et al., 2020, J. Phys.: Condens. Matter 32, 015502). In our tests it is 0.7 eV too wide in TiO₂, whose shell is empty, and in LiCoO₂, whose cobalt has no moment, it is 6.5 eV where HSE06 gives 4.2.", "This Mg has no valence electron left to give once the defect's charge is −1, so at +1 the further holes are on the host's atoms, some of which may have formed a new bond. Only the nearest neighbours are listed, so longer bonds may be left out.", "The remaining notes are on the crystal's structure and ground state.", "A measured crystal that otherwise matches it is reported with a distortion to a lower symmetry, which the calculated one lacks.", "In a wide-gap oxide of Ti, V, Nb, Ta, Mo or W, the gap in r²SCAN is typically 0 to 15% below the measured edge of absorption, by our tests."], "caution": "Some of these results are doubtful; see the notes after them.", "structure": {"origin_choice": 2, "cell": {"a": 5.198, "c": 10.983}, "sites": [["Y", "4a", 0, 0.25, 0.125], ["Nb", "4b", 0, 0.25, 0.625], ["O", "16f", 0.1774, 0, 0.2853]], "relaxed_in": "r²SCAN", "starting_structure": "a calculated one from the Materials Project"}, "values": {"host_band_gap_eV": 6.63, "stable_charges": [2, 1, -1], "transition_levels": [{"charges": "+2/+1", "above_valence_band_eV": 1.63, "below_conduction_band_eV": 5.0}, {"charges": "+1/-1", "above_valence_band_eV": 1.94, "below_conduction_band_eV": 4.69}]}, "ground_state": {"method": "r²SCAN", "program": "our DFT code", "energy_above_hull_meV_per_atom": 0, "magnetic_order": "none"}, "notes_on_the_results": {"notes": ["As the Fermi level rises through the gap, the defect's charge goes from +2 to +1, then −1. (+2/+1) lies 1.63 eV above the valence-band top and 5.00 eV below the conduction-band bottom. (+1/−1) lies 1.94 eV above the valence-band top and 4.69 eV below the conduction-band bottom. It takes more than one electron at once (negative U), and there the charge 0 lies 0.40 eV higher.", "Counting from the valence-band top, the study from r²SCAN's energies, in HSE06's gap of 5.5 eV, has (+2/+1) at 0.85 eV; (+1/−1) at 1.10 eV. That puts (+2/+1) 4.61 eV and (+1/−1) 4.35 eV below HSE06's conduction-band bottom.", "At a charge of −1, it has 8 O at 2.23 to 2.46 Å, where Y had 8 O at 2.34 to 2.37 Å. At a charge of +1, it has 7 O at 2.11 to 2.56 Å, where Y had 8 O at 2.34 to 2.37 Å (of which 1 O is now 2.84 Å away), and lies 0.4 Å off the site, and one O atom has moved 1.1 Å off its site. At a charge of +2, with one unpaired electron and 88% of the atoms' spin on two O, it has 7 O at 2.03 to 2.41 Å, where Y had 8 O at 2.34 to 2.37 Å (of which 1 O is now 2.87 Å away), and lies 0.5 Å off the site, and one O atom has moved 1.2 Å off its site.", "At a charge of +2, DD-RSH-CAM leaves a force of 2.4 eV/Å, net of any in the perfect cell, on an atom, so that state might gain up to some tenths of an eV by relaxing.", "Another form of this crystal is 3 meV per atom lower, so this one may be unstable to a distortion that this supercell can't hold."]}, "run_times": {"this_property": ["Our DFT code, r²SCAN DFPT permittivity and Born charges with their ground state (12 atoms, 75 k-points, further k-points of its own for the field's response): 7 s on 16 vCPUs (AMD EPYC).", "Our DFT code, RPA@r²SCAN dielectric matrix at one q-point with its ground state (12 atoms, 9 k-points, 1,332 empty bands, 150 eV screening cutoff): 19 s on 16 vCPUs (AMD EPYC).", "Our DFT code, DD-RSH-CAM single point (12 atoms, 32 k-points): 12 s on 16 vCPUs (AMD EPYC).", "Our DFT code, DD-RSH-CAM's screened stand-in single point with band energies (12 atoms, 32 k-points, bands at 3 k-points): 31 s on 16 vCPUs (AMD EPYC).", "Our DFT code, r²SCAN single point (12 atoms, 75 k-points): 5 s on 4 vCPUs (AMD EPYC).", "Our DFT code, HSE06 single point with band energies (12 atoms, 32 k-points, bands at 3 k-points): 29 s on 16 vCPUs (AMD EPYC).", "Our DFT code, r²SCAN single point with band energies (12 atoms, 128 k-points, bands at 4 k-points): 8 s on 4 vCPUs (AMD EPYC).", "Our DFT code, r²SCAN DFPT Γ-point phonons, permittivity and Born charges with their ground state (12 atoms, 75 k-points, further k-points of its own for the field's response): 14 s on 16 vCPUs (AMD EPYC).", "pydefect, finite-size charge corrections, 26 runs: 2 to 3 s each on 4 vCPUs (AMD EPYC), summing to 63 s.", "Its runs, timed or not, include those on the perfect crystal, and the semilocal search for the defect's structures."]}}